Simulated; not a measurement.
{"formula": "SrS3", "space_group": "P-42_1m", "property": "point defect", "of": {"defect": "Se on S's site", "site": ["S", "2c", 0, 0.5, 0.1936]}, "method": {"name": "r²SCAN supercell at one k-point, searched from several starting structures in PBEsol, corrected for its size, and set against HSE06's band edges", "program": "VASP 6.6.1, with our DFT code for the band edges and the permittivity, and pydefect 0.10.1 for the correction", "known_error": "This sort of defect wasn't checked systematically, but donors' levels deeper than 0.1 eV were 0.4 eV from measured ones on average, and anion vacancies' 0.6 eV; formation energies were 0.5 eV off for Schottky and Frenkel pairs, nearly all in halides, and a like calculation of neutral oxygen vacancies was 0.8 eV off."}, "notes": ["An electron that might trap itself beside it wasn't sought. Only the nearest neighbours are listed, so longer bonds may be left out. HSE06 often makes so wide a gap too narrow, by a few tenths of an eV or, in the widest, by over 2 eV, so levels may lie further from one edge or both than is given, and one just inside the true gap may be missed. The edges' error also passes into the formation energies of charged states, and of those with a shallow or localised carrier.", "The remaining notes are on the crystal's structure and ground state.", "The gap in r²SCAN is typically 20 to 30% too narrow, by our tests."], "caution": "Some of these results are doubtful; see the notes after them.", "structure": {"cell": {"a": 6.752, "c": 3.961}, "sites": [["Sr", "2a", 0, 0, 0], ["S", "2c", 0, 0.5, 0.1936], ["S", "4e", 0.1846, 0.6846, 0.4734]], "relaxed_in": "r²SCAN", "starting_structure": "a calculated one from the Materials Cloud three-dimensional crystals database, as copied in the data set Massive Atomic Diversity"}, "values": {"host_band_gap_eV": 2.59, "stable_charges": [0], "further_charges_may_be_stable": true, "transition_levels": [], "formation_energy_with_fermi_level_at_valence_band_top_eV": {"0": 0.11}, "formation_energy_with_fermi_level_in_mid_gap_eV": 0.11, "growth_for_these_energies": {"favours_the_defect": "most", "chemical_potentials_from_elements_at_0_K_eV": {"Se": 0.0, "S": 0.0}, "in_equilibrium_with": ["the phases into which the crystal would decompose, in its place", "elemental S", "elemental Se"]}}, "ground_state": {"method": "r²SCAN", "program": "our DFT code", "energy_above_hull_meV_per_atom": 40, "magnetic_order": "none"}, "notes_on_the_results": {"notes": ["Charges from +2 to −2 were calculated, in a supercell of 48 atoms whose images lie 9.5 Å apart. There, at one mean-value k-point, away from Γ, VASP relaxed 16 defect structures with PBEsol, and then, with r²SCAN, the best at each charge that the defect held. A relaxation stops, often at its first step in the second functional, once it is predicted to gain under 4 meV more in the first or 8 meV in the second, and that gain is counted. One that runs out of steps may have up to 50 meV left. The size correction (after Kumagai and Oba) uses a static permittivity of 11.3 to 14.2 by axis. Of two sites it is on the one that is lowest at a charge of 0, by 0.11 eV in PBEsol. Its other charges were started only there, and on another site its levels may differ.", "Aligned by the mean electrostatic potential, HSE06's valence-band top lies 0.45 eV below r²SCAN's, and its conduction-band bottom 0.25 eV above r²SCAN's, whose gap is 1.89 eV with the supercell's settings. Unless it is said below, a deep level stays put while those edges move, so its depth changes by that edge's shift.", "At a charge of 0, it has 2 S at 2.23 Å, where S had 2 S at 2.08 Å. At a charge of −2, it has 4 S at 2.39 to 2.74 Å, where S had 2 S at 2.08 Å, and lies 0.5 Å off the site, and one S atom has moved 0.8 Å off its site. At a charge of +1 the defect has the localised hole. 34% of its orbital is on one S, with 42% in all on two more S nearby. The first S's 2 bonds to S, of 2.08 Å, shorten by 0.07 Å, and its 4 bonds to Sr, of 3.47 Å, lengthen by between 0.10 and 0.13 Å.", "These energies put the crystal 40 meV per atom above its competing phases of other formulas, so it is taken as level with them, which narrows the chemical potentials' range or fixes them.", "The following capture's numbers are only for information, and aren't settled, since the energy of one of its two charges isn't. At a charge of −2 the defect can capture a hole from the valence-band top, which frees 2.15 eV. The atoms then move, by 5.6 amu^½ Å in mass-weighted distance, and give 0.93 eV to phonons, so the emission peaks at 1.22 eV. Of that relaxation, 0.19 eV is the correction for the cell's size, mostly for the ions' polarisation beyond it. The motion and its forces are only those within the cell. By the forces that set off that motion, the phonons' mean energy is 18 meV, and so the Huang–Rhys factor is 53. That makes the band 0.30 eV wide at half its height in the cold, and 0.53 eV at 300 K. The two states' parabolas cross 0.40 eV up, which is the classical barrier to capture without light. Any error in HSE06's gap passes into these energies. This capture is at the level (−1/−2), 2.15 eV above the valence-band top and 0.44 eV below the conduction-band bottom. That isn't among the levels above, since the state at a charge of −1 misses being stable by 0.10 eV where it comes nearest. In that state, with one unpaired electron and 83% of the atoms' spin on two S, it has 2 S at 2.24 Å, where S had 2 S at 2.08 Å.", "At a charge of −2, but for the move of the conduction-band bottom to HSE06's, electrons are bound hardly more deeply than in the perfect crystal, if at all, and may lie on the host. So that charge isn't counted. A hole traps itself beside it by 0.22 eV, and in the perfect crystal by perhaps 0.19 eV, so the defect hardly binds it, and the energy and levels at a charge of +1 aren't counted. Whether a charge more negative than 0 is stable isn't known, since that turns on an energy that this method can't give.", "These numbers aren't settled, and are only for information. With the Fermi level at the valence-band top, the formation energy came out at −0.11 eV at a charge of +1, 2.46 eV at −1 and 4.61 eV at −2. A localised carrier's energy is from an orbital of the distorted cell without it, and moves with its band edge from r²SCAN to HSE06. Counted from the valence-band top, the runs put the level (+1/0) at 0.22 eV and the level (0/−2) at 2.25 eV.", "The remaining notes are on the crystal's structure and ground state.", "Another structure of this formula, one from the Materials Project in space group Aea2, lies 7 meV per atom below the crystal."]}, "run_times": {"this_property": ["Our DFT code, r²SCAN single point (8 atoms, 48 k-points): 5 s on 4 vCPUs (AMD EPYC).", "Our DFT code, HSE06 single point with band energies (8 atoms, 54 k-points, bands at 3 k-points): 29 s on 16 vCPUs (AMD EPYC).", "Our DFT code, r²SCAN single point with band energies (8 atoms, 108 k-points, bands at 4 k-points): 8 s on 4 vCPUs (AMD EPYC).", "Our DFT code, r²SCAN DFPT Γ-point phonons, permittivity and Born charges with their ground state (8 atoms, 80 k-points, further k-points of its own for the field's response): 18 s on 16 vCPUs (AMD EPYC).", "pydefect, finite-size charge corrections, 28 runs: 2 to 5 s each on 4 vCPUs, summing to 78 s.", "Its runs, timed or not, include those on the perfect crystal, and any on an element, but not those behind its hull of competing phases."]}}